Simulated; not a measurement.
{"formula": "InGaAl2O6", "space_group": "C2/c", "property": "Seebeck coefficient against doping and temperature", "of": {"carriers": "electrons"}, "method": {"name": "Boltzmann equation at a constant relaxation time, on HSE06's bands with spin–orbit coupling, as our own script fitted them to its levels and r²SCAN's", "program": "The DFT code and BoltzTraP2 26.3.1", "known_error": "In our only tests with gaps over 1 eV in r²SCAN, on three oxides and TiCoSb, whose gaps reach 2.2 eV, it fell short of all 14 measured coefficients, typically by a third."}, "notes": ["BoltzTraP2 interpolated the bands from 156 k-points that symmetry leaves distinct, and misses further points near the edges by about 1 meV.", "Each mass is that of one parabolic band with as many electrons and the same conductivity or Seebeck coefficient.", "The values without an axis are for grains of all orientations side by side. In so low a symmetry the axes are the conductivity's principal ones, which are found anew at each doping and temperature.", "While one sign of carrier conducts, the coefficient depends on how the relaxation time changes with energy, and not on its length. The second set of values has scattering in proportion to the density of states, which in doped crystals missed measurements by more, nearly always falling short, and sometimes had the wrong sign.", "The highest power factor is sought among the dopings of 10¹⁷ to 10²¹ per cm³ that give the coefficient the carriers' own sign, and leave the Fermi level within 0.5 eV of the gap.", "Doping only moves the Fermi level in the static crystal's bands, which is crude at 10²¹ per cm³. Phonon drag and polarons are left out, and whether the crystal can be so doped or so heated isn't calculated.", "The remaining notes are on the crystal's structure and ground state.", "The gap of an oxide of Zn, Cd, In or tetravalent Sn in r²SCAN is often half the real one."], "caution": "Some of these results are doubtful; see the notes after them.", "structure": {"cell": {"a": 8.796, "b": 10.137, "c": 5.746, "beta": 115.26}, "sites": [["In", "4e", 0, 0.1039, 0.25], ["Ga", "4e", 0, 0.8022, 0.25], ["Al", "8f", 0.1332, 0.4234, 0.1808], ["O", "8f", 0.109, 0.252, 0.0839], ["O", "8f", 0.1161, 0.4431, 0.4733], ["O", "8f", 0.1305, 0.073, 0.6706]], "relaxed_in": "r²SCAN", "starting_structure": "a calculated one from the Alexandria database"}, "values": {"net_doping_per_cm3": [1e+18, 1e+19, 1e+20, 1e+21], "seebeck_coefficient_microvolt_per_K": {"300 K": [-363, -177, -51, null], "600 K": [-453, -260, -97, null], "900 K": [-507, -311, -135, null]}, "seebeck_coefficient_with_scattering_by_density_of_states_microvolt_per_K": {"300 K": [-313, -136, -30, null], "600 K": [-403, -212, -63, null], "900 K": [-456, -261, -92, null]}, "seebeck_coefficient_by_axis_microvolt_per_K": {"best conducting": {"300 K": [-363, -177, -52, null], "600 K": [-454, -260, -98, null], "900 K": [-508, -313, -136, null]}, "second": {"300 K": [-363, -177, -52, null], "600 K": [-454, -260, -98, null], "900 K": [-508, -312, -136, null]}, "third": {"300 K": [-362, -176, -50, null], "600 K": [-452, -258, -96, null], "900 K": [-505, -309, -133, null]}}, "conductivity_over_relaxation_time_1e18_per_ohm_m_s": {"300 K": [0.076, 0.76, 7.1, null], "600 K": [0.074, 0.73, 6.9, null], "900 K": [0.071, 0.71, 6.8, null]}, "conductivity_over_relaxation_time_by_axis_1e18_per_ohm_m_s": {"best conducting": {"300 K": [0.083, 0.82, 7.7, null], "600 K": [0.08, 0.8, 7.6, null], "900 K": [0.078, 0.78, 7.4, null]}, "second": {"300 K": [0.077, 0.76, 7.1, null], "600 K": [0.074, 0.74, 7.0, null], "900 K": [0.072, 0.72, 6.9, null]}, "third": {"300 K": [0.07, 0.69, 6.3, null], "600 K": [0.067, 0.66, 6.2, null], "900 K": [0.064, 0.64, 6.0, null]}}, "fermi_level_above_the_conduction_band_bottom_eV": {"300 K": [-0.04, 0.03, 0.21, null], "600 K": [-0.14, -0.01, 0.19, null], "900 K": [-0.26, -0.08, 0.17, null]}, "conductivity_mass_in_electron_masses": {"300 K": [0.37, 0.37, 0.4, null], "600 K": [0.38, 0.38, 0.41, null], "900 K": [0.4, 0.4, 0.42, null]}, "seebeck_mass_in_electron_masses": {"300 K": [0.36, 0.36, 0.37, null], "600 K": [0.37, 0.37, 0.38, null], "900 K": [0.37, 0.37, 0.38, null]}, "highest_power_factor_over_relaxation_time_1e10_W_per_m_K2_s": {"300 K": 2.5, "600 K": 6.9, "900 K": 12}, "doping_at_that_power_factor_per_cm3": {"300 K": 2e+19, "600 K": 5e+19, "900 K": 1e+20}, "seebeck_coefficient_at_that_power_factor_microvolt_per_K": {"300 K": -129, "600 K": -136, "900 K": -135}, "gap_of_these_bands_eV": 3.54}, "ground_state": {"method": "r²SCAN", "program": "dft", "energy_above_hull_meV_per_atom": 104, "magnetic_order": "none"}, "notes_on_the_results": {"notes": ["The bands are r²SCAN's, corrected by a fit to HSE06's own levels at 38 k-points. Near the edges the fit misses a point that is left out of it by about 2 meV, on average.", "The bands have a gap of 3.54 eV, against a gap of 2.49 eV in r²SCAN with spin–orbit coupling.", "Within 0.3 eV of their bottom, the conduction bands have minima at Γ (one valley).", "A null Seebeck coefficient at one doping is where the Fermi level would lie over 0.5 eV beyond the gap, which wasn't calculated."]}, "run_times": {"this_property": ["r²SCAN+SOC single point with band energies, 4 runs (20 atoms, 36 k-points): from 13 s (bands at 8 k-points) to 39 s (bands at 88 k-points) on 16 vCPUs (AMD EPYC), summing to 1.7 min.", "Gaussian-process model of a hybrid's correction to the bands, 3 runs: 1 to 2 s each on 4 vCPUs (Intel Xeon), summing to 4 s.", "HSE06+SOC single point with band energies, 2 runs (20 atoms, 18 k-points, light settings): 92 s (bands at 12 k-points) and 2.8 min (bands at 18 k-points) on 16 vCPUs.", "BoltzTraP2, band interpolation and Boltzmann transport (20 atoms, 9 bands, 156 irreducible k-points): 6 s on 4 vCPUs (Intel Xeon).", "BoltzTraP2, band interpolation and search for valleys (20 atoms, 9 bands, 156 irreducible k-points): 2 s on 4 vCPUs (Intel Xeon).", "Together these used 96 vCPU-minutes."]}}